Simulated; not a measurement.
{"formula": "Ba4Bi3InO12", "space_group": "Im-3m", "property": "plasma frequency and Fermi velocity", "method": {"name": "r²SCAN", "program": "The DFT code and BoltzTraP2 26.3.1", "known_error": "In our tests on 28 metals, its plasma frequencies missed the measured ones by 13% in the median and were mostly too high, most of all in the magnets Fe and FeSn, at 1.7 and 2.6 times the measured."}, "notes": ["BoltzTraP2 interpolated the bands from 84 irreducible k-points. The sums over the Fermi surface are at 300 K, without spin–orbit coupling. The plasma frequency is Drude's, unscreened. All electrons are taken to have one mean free path λ, which isn't calculated. Correlations that make electrons heavier are left out."], "caution": "The crystal's structure or ground state is in some doubt; see the notes after the results.", "values": {"plasma_frequency_eV": 2.17, "rms_fermi_velocity_1e5_m_per_s": 5.55, "resistivity_times_mean_free_path_1e-16_ohm_m2": 61.4}, "structure": {"cell": {"a": 8.604}, "sites": [["Ba", "8c", 0.25, 0.25, 0.25], ["Bi", "6b", 0, 0.5, 0.5], ["In", "2a", 0, 0, 0], ["O", "12d", 0.25, 0, 0.5], ["O", "12e", 0.2508, 0, 0]], "relaxed_in": "r²SCAN", "starting_structure": "a calculated one from the Alexandria database"}, "ground_state": {"method": "r²SCAN", "program": "dft", "energy_above_hull_meV_per_atom": 13, "magnetic_order": "none"}, "notes_on_the_results": {"notes": ["On their own k-mesh, these sums have 0.093 states per eV and atom at the Fermi level.", "The remaining notes are on the crystal's structure and ground state.", "By the formula's charges, its Bi has a partly filled s shell, so in the real crystal those ions may split into two valences and open a gap. In our tests BaBiO₃, SrBiO₃ and BiO₂ were metals with one Bi site, but had gaps in lower forms with two."]}, "run_times": {"this_property": ["r²SCAN single point with band energies, 5 runs (20 atoms, 6×6×6 k-mesh): from 8 s (bands at 20 k-points) to 27 s (bands at 320 k-points) on 16 vCPUs (AMD EPYC), summing to 86 s.", "BoltzTraP2, band interpolation and Boltzmann transport, 3 runs (20 atoms, 3 bands): from 3 s (20 irreducible k-points) to 3 s (84 irreducible k-points) on 4 vCPUs (Intel Xeon), summing to 9 s.", "Together these used 24 vCPU-minutes."]}}